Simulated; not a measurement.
{"formula": "SrH4P2O6", "space_group": "P-1", "property": "relaxed structure and formation energy", "method": {"name": "r²SCAN+rVV10", "program": "dft", "known_error": "On layered crystals in our tests, it missed measured formation enthalpies by 0.08 eV per atom and volumes by 1.9% on average. Its competing phases and elements may have used any of our builds. Put on one zero, their energies agreed within 0.13 meV per atom in nine of ten, but about one magnetic run in fifty ended in another state."}, "notes": ["The hull is built from a list of measured and predicted phases of these elements, in the same method. Most of those were relaxed by a learned potential and then loosely by DFT, which in a few left the potential's cell as it was.", "The formation energy leaves out zero-point energy, which matters with so much hydrogen.", "A label such as H1 counts that element's sites, in the structure's order.", "Our list of phases has no other structure of this formula, so none was compared.", "The gap in r²SCAN+rVV10 is typically 20 to 30% too narrow, by our tests."], "values": {"formation_energy_eV_per_atom": -1.939, "energy_above_hull_meV_per_atom": 5, "cohesive_energy_eV_per_atom": 4.67, "band_gap_eV": 7.21, "gap_is_direct": false, "least_direct_gap_eV": 7.28, "density_g_per_cm3": 2.83, "volume_Å3_per_atom": 11.26, "magnetic_order": "none", "dimensions_of_bonding": 2, "is_polar": false, "nearest_neighbours_Å": {"H–O": 0.99, "H–P": 1.4, "P–O": 1.5, "Sr–O": 2.49}, "neighbours": {"Sr": "8 O at 2.49 to 2.71 Å", "H1 and H3": "1 P at 1.40 Å", "H2 and H4": "1 O at 0.99 to 1.00 Å, facing 1 O at 1.66 to 1.72 Å (O–H···O 171 to 174°)", "P1 and P2": "1 H at 1.40 Å and 3 O at 1.50 to 1.60 Å", "O1, O2 and O6": "1 P at 1.50 to 1.51 Å and 2 Sr at 2.49 to 2.68 Å", "O3": "1 H at 0.99 Å and 1 P at 1.58 Å", "O4": "1 P at 1.53 Å and 1 Sr at 2.65 Å", "O5": "1 H at 1.00 Å, 1 P at 1.60 Å and 1 Sr at 2.71 Å"}, "lowest_mixture_of_other_formulas": [{"formula": "Sr(H2PO4)2", "space_group": "Pccn", "share_of_atoms": 0.577, "formation_energy_eV_per_atom": -2.124, "structure_is_by_analogy": true}, {"formula": "SrHPO4", "space_group": "Pbca", "share_of_atoms": 0.269, "formation_energy_eV_per_atom": -2.655, "structure_is_from": "the Materials Project"}, {"formula": "PH3", "space_group": "Pnma", "share_of_atoms": 0.154, "formation_energy_eV_per_atom": -0.027, "structure_is_from": "our own calculations"}], "energy_above_that_mixture_meV_per_atom": 5}, "measured": ["Measured at an unlisted temperature: a = 5.798 Å, b = 7.205 Å, c = 8.075 Å, α = 97.78°, β = 104.61° and γ = 106.61° (5th International Conference of Solid State Chemistry, 7-12 July 2002, Bratislava, Slovak Republic, page 1, 2002; COD 1537241). The relaxed volume is 3.9% smaller. In the measured cell, the relaxed fractional coordinates put every atom but H within 0.07 Å of its measured place, and every H within 0.35 Å. A measured place of H is often rough, above all where it was found with X-rays, which hardly see H and put it too near the atom that it is bonded to.", "Measured: volume 11.73 Å³/atom (diffraction)."], "structure": {"cell": {"a": 5.801, "b": 7.171, "c": 7.777, "alpha": 96.42, "beta": 104.84, "gamma": 107.02}, "sites": [["Sr", "2i", 0.1649, 0.2872, 0.4588], ["H", "2i", 0.0895, 0.7305, 0.0809], ["H", "2i", 0.2668, 0.0328, 0.942], ["H", "2i", 0.3481, 0.6045, 0.9469], ["H", "2i", 0.4397, 0.0503, 0.7099], ["P", "2i", 0.1735, 0.7623, 0.2708], ["P", "2i", 0.4511, 0.7259, 0.8377], ["O", "2i", 0.0736, 0.5717, 0.3326], ["O", "2i", 0.0978, 0.928, 0.3506], ["O", "2i", 0.275, 0.1395, 0.0386], ["O", "2i", 0.2891, 0.8567, 0.7847], ["O", "2i", 0.4734, 0.82, 0.3193], ["O", "2i", 0.4862, 0.6018, 0.6842]], "relaxed_in": "r²SCAN+rVV10", "before_relaxation": {"source": "a measured one from the Crystallography Open Database", "space_group": "P-1", "cell": {"a": 5.798, "b": 7.205, "c": 8.075, "alpha": 97.78, "beta": 104.61, "gamma": 106.61}, "sites": [["Sr", "2i", 0.164, 0.286, 0.4565], ["H", "2i", 0.096, 0.73, 0.105], ["H", "2i", 0.275, 0.06, 0.966], ["H", "2i", 0.357, 0.614, 0.927], ["H", "2i", 0.466, 0.101, 0.722], ["P", "2i", 0.1734, 0.7578, 0.2771], ["P", "2i", 0.4514, 0.7295, 0.8315], ["O", "2i", 0.0784, 0.5729, 0.3396], ["O", "2i", 0.0973, 0.9243, 0.3533], ["O", "2i", 0.2753, 0.1396, 0.0469], ["O", "2i", 0.2923, 0.8609, 0.7845], ["O", "2i", 0.4712, 0.8153, 0.3211], ["O", "2i", 0.4867, 0.6066, 0.6808]]}}, "notes_on_the_results": {"notes": ["DFT reaches this structure both by itself and after a learned potential has taken the relaxation's first steps. No distortion of lower symmetry was looked for, except any that an order of spins or orbitals brings, so the crystal may be unstable against one.", "Through its 8 O, Sr shares edges with 3 Sr and 1 P, and corners with 6 P. Through its 3 O, P1 shares an edge with 1 Sr, and corners with 3 Sr. Through its 3 O, P2 shares corners with 3 Sr.", "The strongest bonds, judged by their lengths, form layers, and the shortest contact between those is H–O at 1.72 Å. Between atoms other than H it is O–O at 2.70 Å.", "The formation energy is relative to fcc Sr (ferromagnetic in r²SCAN+rVV10, unlike the real metal; the moments lower that metal by about 8 meV per Sr atom), H₂ molecules, black P (measured enthalpies usually start from red P or else from white P, which lies higher) and O₂ molecules.", "No moments survive from a start with parallel spins.", "The band gap is indirect, from a point near k = (0.05, 0.13, 0.33) to the zone-boundary point k = (−0.5, 0.5, 0.5). The least direct gap lies at a point near k = (0.03, −0.06, 0.45). Here k is in the reciprocal axes of the conventional cell."]}, "run_times": {"relaxation_and_ground_state": ["The learned potential PET-MAD, first guess at the structure, which DFT may not use (26 atoms): 23 s on 4 vCPUs (AMD EPYC).", "r²SCAN+rVV10 single point, 2 runs (26 atoms, 36 k-points, spin-polarised): 8 to 10 s each on 16 vCPUs (AMD EPYC).", "r²SCAN+rVV10 relaxation, 4 runs (26 atoms): from 11 s (24 k-points, 9 steps) to 32 s (36 k-points, 12 steps) on 16 vCPUs, summing to 77 s.", "r²SCAN+rVV10 single point with band energies, 3 runs (26 atoms, 36 k-points): from 10 s (bands at 75 k-points) to 17 s (bands at 90 k-points) on 16 vCPUs (AMD EPYC), summing to 41 s.", "Together these used 38 vCPU-minutes."]}}